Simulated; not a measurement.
{"formula": "Ca2Ni4SnAs3", "space_group": "P-4m2", "property": "optical response and colour of a metal", "method": {"name": "r²SCAN", "program": "dft", "known_error": "In our tests on 21 metals, its reflectance near 633 nm missed the measured one by 4 percentage points in the median, but by 19 to 28 in copper, TiN and AuAl₂, and in an earlier test by 38 in VN."}, "notes": ["The spectrum is that of independent particles, without local fields or spin–orbit coupling. The free electrons' damping isn't calculated, but taken as 0.1 eV. The transitions between bands are smeared by 0.1 eV, and their lifetimes, which would smooth peaks and dips, are left out.", "A reflectance is a flat surface's at normal incidence, and the colour is that of its mirror reflection in daylight. They and ε are means over polarisations. The film is free-standing and has that mean ε, and the sunlight is AM1.5G. The sphere is far smaller than the wavelength, and a value for a range is a mean over photon energy. The dip is the lowest clear local minimum from 390 to 750 nm, and its place is only rough.", "The lowest plasmon is taken as the first energy at which ε₁ rises through zero with an ε₂ under 2, or under 5 if that zero is sharp. The strongest peak of energy loss can lie far higher. Over 8 eV ε₁ often grazes zero, so the plasmon can be many eV wide, and another zero could have counted. Its energy hasn't been tested against measurement."], "structure": {"cell": {"a": 4.131, "c": 9.912}, "sites": [["Ca", "2g", 0, 0.5, 0.2349], ["Ni", "1a", 0, 0, 0], ["Ni", "1b", 0.5, 0.5, 0], ["Ni", "2g", 0, 0.5, 0.6402], ["Sn", "1c", 0.5, 0.5, 0.5], ["As", "1d", 0, 0, 0.5], ["As", "2g", 0, 0.5, 0.8751]], "relaxed_in": "r²SCAN", "starting_structure": "a calculated one from the Alexandria database"}, "values": {"unscreened_plasma_energy_of_free_electrons_eV": 4.29, "least_unscreened_plasma_energy_over_polarisations_eV": 3.82, "polarisation_of_plasmon_and_onset": "across c", "lowest_plasmon_eV": 15.72, "interband_onset_eV": null, "reflectance_percent": {"450 nm": 29, "550 nm": 42, "633 nm": 50, "650 nm": 51}, "permittivity_at_633_nm": {"ε1": -3.1, "ε2": 9.7}, "dip_in_reflectance": {"wavelength_nm": 460, "reflectance_percent": 29}, "interband_ε2": {"0.5 eV": 59, "0.75 eV": 33, "1 eV": 23, "1.25 eV": 21, "1.5 eV": 13, "2 eV": 9.2, "3 eV": 8.1, "5 eV": 7.3}, "plasmonic_quality_−ε1/ε2_at_633_nm": 0.32, "colour_CIELAB": {"L*": 71, "a*": 3, "b*": 15, "C*": 16}, "sunlight_absorbed_by_an_opaque_piece_percent": 44, "daylight_through_a_10_nm_film_percent": 46, "width_of_hyperbolic_range_eV": 0.0, "absorption_of_a_small_sphere_in_water_um2_per_um3": {"400 to 700 nm": 24, "700 to 1350 nm": 7.7}, "mean_interband_ε2_from_800_to_2500_nm": 27}, "ground_state": {"method": "r²SCAN", "program": "dft", "energy_above_hull_meV_per_atom": 59, "magnetic_order": "none"}, "notes_on_the_results": {"notes": ["The free electrons' plasma energy is 4.29 eV (4.5 across c and 3.8 along c). The plasmon is given for light polarised across c, where the crystal conducts best. That polarisation's ε₁ first rises through zero at 2.38 eV, but with an ε₂ of 8.0 that is too damped to count as a plasmon. The lowest zero that is sharp, or has little loss, is the plasmon at 15.72 eV.", "Up to 8 eV, the mean ε₂ of the transitions between bands has local peaks of 10 at 4.1 eV and 9.1 at 6.7 eV. For light polarised across c, the ε₂ of the transitions between bands is already over 1 at 0.3 eV, the lowest energy that is looked at, so no onset is given. A clear window, in which it stays under 1 just above the plasmon, is looked for only where the plasmon lies under 5 eV.", "Between 0.5 and 5 eV, a small sphere of it in water absorbs with its most prominent peak at 2.36 eV, where its cross-section for each volume is 29 μm² per μm³ and ε is −0.68 + 6.1i for the polarisation that absorbs most. By 5 eV that cross-section has risen further, to 63. The sphere's plasmon needs ε₁ near −3.5 and a small ε₂.", "From 4.54 eV to 4.81 eV, ε₁ is negative for one polarisation and positive for another, and that is the widest of several such stretches. But to count as hyperbolic it has to be larger in size than ε₂ in both, and no such range is 0.05 eV wide. Within that stretch it comes nearest at 4.69 eV, where ε is −1.0 + 9.0i across c and 0.96 + 8.7i along c."]}, "run_times": {"this_property": ["r²SCAN single point with independent-particle optics (10 atoms, 384 k-points, 192-point k-mesh for the optics, 159 bands, k·p interpolation between the k-points): 1.8 min on 4 vCPUs (AMD EPYC)."]}}